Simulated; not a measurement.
{"material": "amorphous Al₇₈B₂₂ oxide", "family": "silicate glasses and oxynitrides", "design": {"base": "Al", "second": "B", "second_percent": 22, "third": null, "third_percent": 0, "fourth": null, "fourth_percent": 0, "nitrogen": 0}, "nominal_atomic_percent": {"Al": 31.2, "B": 8.8, "O": 60.0}, "method": "One cell of this glass, which learned potentials quenched from the melt and DFT then relaxed. One cell's values scatter about the glass's. Springs kept the hot anions from pairing. So fast a quench leaves more disorder than a real glass has, and the composition may really crystallise or unmix. VASP then calculated the cells in r²SCAN+rVV10 at one k-point, without spin. A cell counts as relaxed if no force is over 0.15 eV/Å. A learned potential proposes how the ions follow a strain or a field, and directions in which it slides are pinned. That can leave one cell's modulus a fifth too high. The moduli are Voigt's averages, an upper bound. Neighbours are counted within 1.32 times the cation's usual distance to its three nearest anions, and their means are over the cations. The mean bond length averages each kind of bond's median. The formation energy is from the elements' crystals and molecules, whose runs had their own cutoff and k-meshes, with no correction. The electrons' responses are plain r²SCAN's. The spectrum is of independent electrons on a finer mesh, with the empty bands raised by HSE06's shift. Tauc's line is fitted where α is 30,000 to 200,000 per cm, and no gap is given where it ends well below the cells' lowest transitions. The index is at 633 nm, from ε∞ in a finite field, with that spectrum's dispersion.", "check_against_measurements": {"summary": "Against measurements on dense films and bulk glasses of oxides and oxynitrides, this method's mean error, and its root-mean-square error in a change, were: density 1% low and 5% (45 cases); Young's modulus 18% low and 21% (29 cases); index 1% high and 3% (34 cases); dielectric constant κ 3% low and 37% (76 cases); Tauc gap 13% low and 23% (31 cases, and 1 with no value). Over amorphous materials of all sorts, they were 1% high and 2% for 50 bond lengths, and 1% high and 13% for 53 coordination numbers. No formation energy or thermal conductivity was compared.", "properties": {"density": {"bar": "met", "least_change_taken_as_resolved": "12%"}, "Young's modulus": {"bar": "missed, with an error in a change of 21% (23% among films), against a bar of 11% and 64% for predicting no change", "least_change_taken_as_resolved": "26%"}, "refractive index": {"bar": "missed, with an error in a change of 4.1% among films, against a bar of 3.5% and 19% for predicting no change", "least_change_taken_as_resolved": "7%"}, "dielectric constant κ": {"bar": "missed, with an error in a change of 37% (45% among films), against a bar of 15% and 90% for predicting no change", "least_change_taken_as_resolved": "45%"}, "Tauc gap": {"bar": "missed, with an error in a change of 23%, against a bar of 9% and 39% for predicting no change", "least_change_taken_as_resolved": "26%"}, "mean bond length": {"bar": "missed, with an error in a change of 2.7% among films, against a bar of 2% and 22% for predicting no change", "least_change_taken_as_resolved": "4%"}, "mean coordination number": {"bar": "missed, with an error in a change of 13% (15% among films), against a bar of 10% and 69% for predicting no change", "least_change_taken_as_resolved": "17%"}}}, "atoms_in_the_cell": {"Al": 31, "B": 9, "O": 60}, "density_g_per_cm3": 2.829, "youngs_modulus_gpa": 121.06, "mean_coordination": 4.25, "mean_bond_length_angstrom": 1.735, "formation_energy_ev_per_atom": -3.05, "static_dielectric_constant": 6.728, "refractive_index": 1.618, "tauc_gap_ev": 6.007, "bulk_modulus_gpa": 86.807, "shear_modulus_gpa": 47.753, "electronic_dielectric_constant": 2.583, "hse06_gap_between_levels_at_gamma_ev": 5.433, "failures": [], "structure_from_the_learned_potential": {"cubic_cell_side_angstrom": 10.375, "positions_angstrom": {"Al": [[9.272, 4.941, 2.714], [6.009, 9.464, 6.112], [2.868, 6.726, 9.13], [0.864, 8.51, 3.026], [6.353, 3.349, 7.952], [8.857, 8.49, 1.959], [7.588, 3.144, 0.514], [6.907, 0.877, 2.577], [1.746, 9.555, 8.013], [9.707, 2.831, 5.285], [3.036, 8.647, 4.972], [6.623, 7.688, 0.736], [8.62, 0.871, 6.781], [2.6, 2.752, 4.857], [7.162, 7.14, 4.167], [2.528, 1.51, 1.74], [8.676, 9.55, 4.474], [4.61, 8.842, 8.835], [1.17, 2.286, 7.765], [2.198, 3.869, 0.003], [4.006, 1.182, 7.325], [4.461, 0.814, 4.229], [1.852, 5.901, 4.154], [4.351, 5.481, 4.817], [1.587, 9.088, 0.284], [9.664, 5.934, 5.212], [5.119, 2.444, 0.371], [9.077, 9.089, 9.277], [3.397, 4.103, 7.644], [5.574, 6.339, 7.204], [7.356, 4.773, 5.746]], "B": [[1.489, 7.243, 6.749], [0.336, 2.632, 3.057], [8.396, 5.859, 0.74], [6.877, 1.829, 5.333], [7.997, 7.6, 7.12], [1.779, 6.35, 1.376], [5.358, 10.167, 0.618], [5.012, 5.908, 2.069], [8.264, 1.476, 9.063]], "O": [[7.426, 6.308, 10.341], [2.899, 4.461, 4.385], [6.504, 3.158, 5.845], [8.13, 8.808, 0.354], [0.468, 9.37, 9.215], [8.518, 4.486, 1.082], [9.32, 9.84, 6.025], [5.022, 5.186, 3.095], [3.438, 2.787, 0.749], [2.15, 3.311, 6.676], [2.045, 7.208, 0.326], [0.872, 2.454, 4.377], [0.23, 8.942, 1.469], [1.578, 6.686, 7.935], [4.789, 9.947, 7.507], [9.139, 4.377, 5.931], [0.985, 2.331, 1.945], [5.999, 6.158, 5.258], [6.59, 7.963, 7.185], [8.072, 5.54, 3.975], [0.226, 5.317, 3.819], [8.312, 1.763, 5.116], [9.448, 3.172, 3.178], [7.138, 7.682, 2.45], [6.752, 5.043, 7.483], [9.277, 6.518, 1.576], [2.88, 8.831, 9.174], [8.36, 6.88, 5.991], [6.145, 1.392, 4.114], [8.821, 7.834, 8.115], [5.581, 10.254, 1.949], [3.104, 4.922, 9.208], [3.818, 1.651, 5.648], [7.793, 2.305, 8.065], [1.94, 9.423, 3.945], [1.727, 6.945, 2.635], [0.908, 6.636, 5.661], [6.7, 0.73, 6.338], [1.209, 2.967, 9.319], [4.588, 2.747, 7.975], [2.278, 0.82, 7.761], [3.301, 1.73, 3.308], [7.063, 8.818, 4.794], [8.503, 1.797, 10.324], [5.097, 0.801, 10.137], [4.217, 5.244, 6.621], [4.525, 7.117, 8.444], [8.346, 10.261, 2.841], [9.6, 8.193, 3.698], [3.326, 6.944, 4.656], [4.545, 9.545, 4.957], [5.504, 8.916, 10.351], [5.018, 6.643, 1.055], [8.528, 0.226, 8.526], [2.517, 10.342, 1.013], [6.479, 2.359, 1.643], [6.213, 3.492, 9.805], [2.053, 8.541, 6.552], [1.695, 5.027, 1.235], [10.126, 1.946, 6.837]]}}, "structure_relaxed_by_dft": {"cubic_cell_side_angstrom": 10.358, "positions_angstrom": {"Al": [[9.254, 4.929, 2.704], [5.997, 9.446, 6.103], [2.866, 6.716, 9.125], [0.857, 8.515, 3.033], [6.35, 3.351, 7.928], [8.836, 8.49, 1.951], [7.582, 3.144, 0.514], [6.896, 0.892, 2.578], [1.75, 9.542, 8.005], [9.699, 2.825, 5.29], [3.026, 8.638, 4.973], [6.607, 7.668, 0.723], [8.601, 0.87, 6.772], [2.597, 2.743, 4.848], [7.148, 7.128, 4.151], [2.529, 1.495, 1.734], [8.65, 9.537, 4.466], [4.608, 8.827, 8.822], [1.166, 2.284, 7.759], [2.193, 3.865, 0.013], [3.999, 1.18, 7.318], [4.448, 0.807, 4.213], [1.849, 5.889, 4.147], [4.346, 5.476, 4.813], [1.594, 9.07, 0.287], [9.655, 5.925, 5.199], [5.112, 2.454, 0.363], [9.07, 9.071, 9.261], [3.389, 4.1, 7.638], [5.568, 6.332, 7.198], [7.347, 4.776, 5.731]], "B": [[1.488, 7.22, 6.748], [0.324, 2.609, 3.042], [8.396, 5.862, 0.722], [6.862, 1.832, 5.328], [7.993, 7.591, 7.102], [1.763, 6.341, 1.382], [5.338, 10.157, 0.625], [4.995, 5.883, 2.041], [8.25, 1.469, 9.054]], "O": [[7.417, 6.296, 10.305], [2.899, 4.452, 4.379], [6.489, 3.162, 5.847], [8.11, 8.793, 0.346], [0.473, 9.355, 9.205], [8.518, 4.484, 1.069], [9.295, 9.818, 6.015], [5.009, 5.19, 3.088], [3.431, 2.78, 0.75], [2.144, 3.31, 6.668], [2.026, 7.194, 0.325], [0.868, 2.456, 4.37], [0.232, 8.939, 1.471], [1.575, 6.653, 7.931], [4.774, 9.928, 7.493], [9.127, 4.373, 5.92], [0.975, 2.282, 1.936], [5.989, 6.155, 5.249], [6.581, 7.958, 7.173], [8.052, 5.527, 3.96], [0.226, 5.3, 3.806], [8.302, 1.768, 5.107], [9.421, 3.159, 3.158], [7.115, 7.658, 2.437], [6.751, 5.045, 7.471], [9.274, 6.521, 1.565], [2.88, 8.809, 9.162], [8.348, 6.864, 5.971], [6.128, 1.397, 4.109], [8.815, 7.817, 8.101], [5.563, 10.254, 1.96], [3.107, 4.914, 9.205], [3.808, 1.638, 5.641], [7.784, 2.3, 8.049], [1.928, 9.429, 3.957], [1.719, 6.948, 2.641], [0.909, 6.624, 5.648], [6.691, 0.726, 6.332], [1.204, 2.967, 9.311], [4.583, 2.748, 7.958], [2.278, 0.826, 7.762], [3.29, 1.734, 3.303], [7.047, 8.8, 4.783], [8.494, 1.791, 10.317], [5.095, 0.81, 10.116], [4.212, 5.239, 6.615], [4.521, 7.102, 8.433], [8.326, 10.243, 2.832], [9.572, 8.181, 3.689], [3.319, 6.935, 4.655], [4.537, 9.527, 4.949], [5.488, 8.899, 10.344], [5.007, 6.6, 1.012], [8.515, 0.218, 8.513], [2.545, 10.304, 1.023], [6.469, 2.368, 1.64], [6.213, 3.492, 9.781], [2.058, 8.522, 6.552], [1.689, 5.013, 1.249], [10.111, 1.936, 6.833]]}}, "run_times": ["melt and quench on the learned potential PET-MAD-S 1.6 (with VASP's single points, to correct its pressure), 5 runs (100 atoms): 4,988 to 9,045 s each on 4 vCPUs (AMD EPYC, Intel Xeon).", "r²SCAN+rVV10 relaxation in VASP, 6 runs (100 atoms): 160 to 607 s each on 16 vCPUs (AMD EPYC, Intel Xeon).", "r²SCAN response to a field in VASP, 4 runs (100 atoms): 339 to 872 s each on 16 vCPUs (AMD EPYC, Intel Xeon).", "r²SCAN+rVV10 force constants in VASP, 4 runs (100 atoms): 361 to 646 s each on 16 vCPUs (AMD EPYC, Intel Xeon).", "r²SCAN+rVV10 elastic constants in VASP, 6 runs (100 atoms): 499 to 1,619 s each on 16 vCPUs (AMD EPYC).", "HSE06 levels in VASP, 4 runs (100 atoms): 66 to 142 s each on 16 vCPUs (AMD EPYC, Intel Xeon).", "r²SCAN optical spectrum in VASP, 4 runs (100 atoms): 233 to 579 s each on 16 vCPUs (AMD EPYC, Intel Xeon).", "melt and quench on the learned potential PET-MAD-S 1.6 (100 atoms): 7,659 s on 4 vCPUs (AMD EPYC)."]}